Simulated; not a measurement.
{"formula": "Ca2Pd6P3", "space_group": "P-62m", "property": "Bader charges", "method": {"name": "r²SCAN, with Bader's analysis of the density", "program": "our DFT code", "known_error": "In our tests on over 100 crystals, our DFT code's and VASP's mean charges of an element differed by 0.01 e in the median, and by about 0.3 e at most, in perchlorates, where our DFT code's match a calculation with all the electrons."}, "notes": ["A Bader charge is not an oxidation state: in a salt it's usually smaller, and in an alloy it also counts how the atoms share the space.", "Our own script averages the atoms' charges, and gives any maximum of the density on a bond between two like atoms of a non-metal or metalloid to those atoms.", "Electrons between the atoms, as in an electride, count as an atom's unless the density has a maximum there."], "structure": {"cell": {"a": 7.188, "c": 4.229}, "sites": [["Ca", "2c", "1/3", "2/3", 0], ["Pd", "3f", 0.2179, 0, 0], ["Pd", "3g", 0.6966, 0, 0.5], ["P", "3g", 0.3666, 0, 0.5]], "relaxed_in": "r²SCAN", "starting_structure": "a calculated one from the Open Quantum Materials Database"}, "values": {"mean_charges_e": {"Ca": 1.44, "Pd": -0.28, "P": -0.41}, "mean_basin_volumes_Å3": {"Ca": 12.7, "Pd": 18.5, "P": 17.5}}, "ground_state": {"method": "r²SCAN", "program": "our DFT code", "energy_above_hull_meV_per_atom": 14, "magnetic_order": "none"}, "run_times": {"this_property": ["Our DFT code, r²SCAN single point with Bader charges (11 atoms, 588 k-points): 33 s on 4 vCPUs (AMD EPYC)."]}}